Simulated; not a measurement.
{"formula": "ZrTa2AlC2", "space_group": "P6_3/mmc", "property": "optical response and colour of a metal", "method": {"name": "r²SCAN", "program": "dft", "known_error": "In our tests on 21 metals, its reflectance near 633 nm missed the measured one by 4 percentage points in the median, but by 19 to 28 in copper, TiN and AuAl₂, and in an earlier test by 38 in VN."}, "notes": ["The spectrum is that of independent particles, without local fields or spin–orbit coupling. The free electrons' damping isn't calculated, but taken as 0.1 eV. The transitions between bands are smeared by 0.1 eV, and their lifetimes, which would smooth peaks and dips, are left out.", "A reflectance is a flat surface's at normal incidence, and the colour is that of its mirror reflection in daylight. They and ε are means over polarisations. The film is free-standing and has that mean ε, and the sunlight is AM1.5G. The sphere is far smaller than the wavelength, and a value for a range is a mean over photon energy.", "The lowest plasmon is taken as the first energy at which ε₁ rises through zero with an ε₂ under 2, or under 5 if that zero is sharp. The strongest peak of energy loss can lie far higher. Over 8 eV ε₁ often grazes zero, so the plasmon can be many eV wide, and another zero could have counted. Its energy hasn't been tested against measurement."], "values": {"unscreened_plasma_energy_of_free_electrons_eV": 3.84, "least_unscreened_plasma_energy_over_polarisations_eV": 2.25, "polarisation_of_plasmon_and_onset": "across c", "lowest_plasmon_eV": 21.36, "interband_onset_eV": null, "reflectance_percent": {"450 nm": 47, "550 nm": 49, "633 nm": 51, "650 nm": 53}, "permittivity_at_633_nm": {"ε1": 2.9, "ε2": 20}, "interband_ε2": {"0.5 eV": 21, "0.75 eV": 23, "1 eV": 22, "1.25 eV": 22, "1.5 eV": 26, "2 eV": 19, "3 eV": 17, "5 eV": 9.9}, "colour_CIELAB": {"L*": 75, "a*": 0, "b*": 2, "C*": 2}, "sunlight_absorbed_by_an_opaque_piece_percent": 47, "daylight_through_a_10_nm_film_percent": 24, "width_of_hyperbolic_range_eV": 0.02, "absorption_of_a_small_sphere_in_water_um2_per_um3": {"400 to 700 nm": 12, "700 to 1350 nm": 4.4}, "mean_interband_ε2_from_800_to_2500_nm": 23}, "structure": {"cell": {"a": 3.163, "c": 19.276}, "sites": [["Zr", "2a", 0, 0, 0], ["Ta", "4f", "1/3", "2/3", 0.1361], ["Al", "2b", 0, 0, 0.25], ["C", "4f", "1/3", "2/3", 0.5756]], "relaxed_in": "r²SCAN", "starting_structure": "a calculated one, made by putting other elements into a structure from the Materials Project or the Crystallography Open Database and relaxing it with the learned potential PET-OMat"}, "ground_state": {"method": "r²SCAN", "program": "dft", "energy_above_hull_meV_per_atom": 6, "magnetic_order": "none"}, "notes_on_the_results": {"notes": ["The free electrons' plasma energy is 3.84 eV (4.4 across c and 2.2 along c). The plasmon is given for light polarised across c, where the crystal conducts best. That polarisation's ε₁ first rises through zero at 0.96 eV, but with an ε₂ of 22 that is too damped to count as a plasmon. The lowest zero that is sharp, or has little loss, is the plasmon at 21.36 eV.", "Up to 8 eV, the mean ε₂ of the transitions between bands has a local peak of 30 at 1.6 eV. For light polarised across c, the ε₂ of the transitions between bands is already over 1 at 0.3 eV, the lowest energy that is looked at, so no onset is given. A clear window, in which it stays under 1 just above the plasmon, is looked for only where the plasmon lies under 5 eV.", "At 633 nm, depending on the polarisation, it reflects 52% across c and 49% along c, a contrast of 3 points.", "The absorption of a small sphere of it in water has no strong, clear peak between 0.5 and 5 eV, but rises to 46 μm² per μm³ by 5 eV. The sphere's plasmon needs ε₁ near −3.5 and a small ε₂.", "From 5.98 eV to 6.86 eV, ε₁ is negative for one polarisation and positive for another, and that is the widest of several such stretches. But to count as hyperbolic it has to be larger in size than ε₂ in both, and no such range is 0.05 eV wide. Within that stretch it comes nearest at 6.32 eV, where ε is −1.6 + 7.9i across c and 1.4 + 8.8i along c."]}, "run_times": {"this_property": ["r²SCAN single point with independent-particle optics (12 atoms, 588 k-points, 132 bands, k·p interpolation between the k-points): 76 s on 4 vCPUs (AMD EPYC)."]}}